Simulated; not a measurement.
{"formula": "CuAlSeS", "space_group": "I2_12_12_1", "property": "second-order optical susceptibility", "method": {"name": "r²SCAN perturbation theory to third order, for the electrons at low frequency with the ions held", "program": "The DFT code for the response for the crystal's structure, with our own scripts for the figures over directions", "known_error": "In our tests on 17 crystals with gaps over 1.5 eV in r²SCAN, a main entry was typically 15% from the one measured with infrared light and at worst 3 times it, in NaNO₂, and small entries were far rougher."}, "notes": ["The response has local fields but no excitons, and keeps r²SCAN's own gap, which is about 1.8 eV on its k-mesh, though a mesh can miss the band edges.", "d is half of χ⁽²⁾, in Voigt's notation with x, y and z along a, b and c. Symmetry, and Kleinman's at low frequency, gives the entries that aren't listed, and all change sign in the inverted crystal.", "A powder's d is Kurtz and Perry's root mean square over orientations, which ignores phase matching. The largest d is a size, without its sign.", "Miller's ratio is the powder's d over the cube of the mean linear susceptibility.", "Copper's filled 3d levels lie too high in r²SCAN, which often makes the gap far too narrow, so the electrons' response may be several times too large.", "A direction in square brackets is a lattice vector's.", "The remaining notes are on the crystal's structure and ground state.", "r²SCAN puts Cu's and Ag's filled d levels too high, so such a compound's gap is typically 0.6 to 1.1 eV too narrow, and can close."], "values": {"powder_d_pm_per_V": 2.03, "largest_d_with_pump_and_harmonic_polarised_alike_pm_per_V": 2.78, "light_polarised_for_that_d": "along [221]", "d_pm_per_V": {"d14": 2.4}, "refractive_indices_for_light_polarised": {"along a": 2.551, "along b": 2.55, "along c": 2.542}, "miller_ratio_pm_per_V": 0.012}, "structure": {"cell": {"a": 5.447, "b": 5.436, "c": 10.765}, "sites": [["Cu", "4c", 0, 0.25, 0.1395], ["Al", "4c", 0, 0.25, 0.6297], ["Se", "4b", 0.25, 0.4978, 0], ["S", "4a", 0.2614, 0, 0.25]], "relaxed_in": "r²SCAN", "starting_structure": "a calculated one from the Materials Project"}, "ground_state": {"method": "r²SCAN", "program": "dft", "energy_above_hull_meV_per_atom": 9, "magnetic_order": "none"}, "notes_on_the_results": {"notes": ["The structure was relaxed with older ones."]}, "run_times": {"this_property": ["r²SCAN DFPT Raman tensors and χ⁽²⁾ with their ground state (8 atoms, 5×5×5 k-mesh, further k-points of its own for the field's response): 6.9 min on 16 vCPUs (Intel Xeon)."]}}